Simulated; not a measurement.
{"formula": "Zr3PdPt2In2Ga", "space_group": "Amm2", "property": "surface energy and work function", "of": {"face": "(0 1 1)", "terminations": ["half a plane of In, with ZrIn at 1.69 Å beneath it as cut", "half a plane of In, with Pt at 0.51 Å beneath it as cut"]}, "method": {"name": "r²SCAN on a slab", "program": "dft", "known_error": "In our r²SCAN tests, work functions were 0.2 eV too low on average and up to 0.7 (37 faces of 16 crystals), and five elements' mean surface energies within 21% of measurement; compounds' are untested."}, "notes": ["The surface stress is rough: in our test on one face of a metal, it went from 0.8 to 1.9 N/m with the mesh and the thickness.", "The cut leaves half of one plane on each side, and a face that ends in a whole plane can have very different values.", "The cut breaks 18.8 Zr–In (3.09 to 3.20 Å), 7.5 Pt–In (2.79 Å), 7.5 Zr–Pt (2.98 Å), 3.8 Pd–In (2.71 Å), 3.8 Zr–Pd (3.21 Å) and 1.9 In–In (3.33 Å) bonds per nm², for the two new faces together.", "The slab's two sides differ, so its energy and stress are their means, and any pair of numbers is in the order of the terminations.", "The slab is bare and stoichiometric. A learned potential (PET-OMat) chose its cut and starting positions, from which r²SCAN relaxed it, with its middle held. A reconstruction may have been missed, and no other thickness was tried.", "The values leave out spin–orbit coupling."], "values": {"mean_surface_energy_J_per_m2": 1.69, "work_function_eV": [4.17, 4.53], "mean_tensile_surface_stress_averaged_over_directions_N_per_m": 1.9, "outer_atoms_move_out_from_slab_middle_A": [{"In": -0.2}, {"In": 0.2}]}, "structure": {"cell": {"a": 3.603, "b": 12.807, "c": 7.349}, "sites": [["Zr", "2a", 0, 0, 0], ["Zr", "4d", 0, 0.1974, 0.3806], ["Pd", "2a", 0, 0, 0.5637], ["Pt", "4e", 0.5, 0.1642, 0.0941], ["In", "4e", 0.5, 0.1298, 0.7196], ["Ga", "2b", 0.5, 0, 0.3181]], "relaxed_in": "r²SCAN", "starting_structure": "a calculated one from the Open Quantum Materials Database", "slab": {"atoms": 36, "thickness_A": 12.7, "surface_cell": {"a": 3.6, "b": 14.77, "gamma": 90.0}}}, "ground_state": {"method": "r²SCAN", "program": "dft", "energy_above_hull_meV_per_atom": 1, "magnetic_order": "none"}, "notes_on_the_results": {"notes": ["Another cut of this face gives 1.6 J/m², as the mean of its two sides."]}, "run_times": {"this_property": ["The learned potential PET-OMat, first guess at the structure, which DFT may not use (9 atoms): 8 s on 4 vCPUs (AMD EPYC).", "The learned potential PET-OMat, screening and relaxations of candidate slabs, 3 runs (at most 112 atoms): from 48 s (1 face) to 4.6 min (12 faces) on 16 vCPUs, summing to 6.3 min.", "r²SCAN relaxation in a fixed cell, 5 runs (cell with vacuum): from 39 s (18 atoms, 50 k-points, 7 steps) to 3.8 min (45 atoms, 25 k-points, 7 steps) on 16 vCPUs, summing to 7.8 min.", "r²SCAN single point, 10 runs: from 24 s (9 atoms, 1,320 k-points) to 93 s (45 atoms, 49 k-points, cell with vacuum) on 16 vCPUs (AMD EPYC), summing to 9.1 min.", "Together these used 6.2 vCPU-hours.", "These runs were for 5 cuts of its faces together."]}}